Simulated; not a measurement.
{"formula": "EuB6", "space_group": "Pm-3m", "property": "relaxed structure and ground state", "method": {"name": "vdW-DF3-opt2", "program": "VASP 6.6.1", "in_general": "The crystal is relaxed with density functional theory in VASP, a plane-wave PAW code, using vdW-DF3-opt2, a nonlocal van der Waals functional, with spin. DFT starts from a learned potential's guess (PET-MAD or PET-OMat) where that lies near the starting structure, and from the starting structure too where the guess goes far. A few collinear magnetic orders are tried wherever a moment survives, and the relaxation keeps the starting symmetry unless such an order lowers it. All this is at 0 K, for perfectly ordered crystals, without zero-point energy, spin–orbit coupling or a Hubbard U. VASP gives the energies, forces and stresses, and our own optimiser moves the atoms and the cell, with the stress corrected for the finite cutoff."}, "notes": ["Eu's 4f electrons are in the valence. Functionals often place such levels poorly, and we haven't tested vdW-DF3-opt2 on them."], "caution": "Some of these results are doubtful; see the notes after them.", "values": {"volume_Å3_per_atom": 10.1, "density_g_per_cm3": 5.09, "formation_energy_eV_per_atom": -0.494, "band_gap_eV": 0.0, "magnetic_order": "ferromagnetic", "net_spin_moment_μB_per_formula_unit": 6.82, "largest_atomic_spin_moment_μB": 6.65}, "structure": {"cell": {"a": 4.135}, "sites": [["Eu", "1a", 0, 0, 0], ["B", "6f", 0.2004, 0.5, 0.5]], "relaxed_in": "vdW-DF3-opt2", "starting_structure": "a measured one from the Crystallography Open Database", "before_relaxation": {"space_group": "Pm-3m", "cell": {"a": 4.19}, "sites": [["Eu", "1a", 0, 0, 0], ["B", "6f", 0.2043, 0.5, 0.5]]}}, "measured": ["Measured at an unlisted temperature: a = 4.190 Å (Tarascon et al., Solid State Communications, 1981; COD 1008905). The relaxed volume is 3.9% smaller. In the measured cell, the relaxed fractional coordinates put every atom within 0.02 Å of its measured place."], "notes_on_the_results": {"notes": ["Relaxed EuB₆: space group Pm-3m, 7 atoms in the primitive cell, 10.10 Å³ per atom, 5.09 g/cm³", "Neighbours: Eu has 24 B at 3.04 Å. B has 5 B (1 at 1.66 and 4 at 1.75 Å) and 4 Eu at 3.04 Å.", "Formation energy: −0.494 eV per atom, from bcc Eu (space group Im-3m, antiferromagnetic in vdW-DF3-opt2) and α-rhombohedral B (space group R-3m).", "Magnetism: undecided, since the lowest states are too close to rank with confidence. One has opposed spins and no net moment, and the results here are for another, which is ferromagnetic, with a net moment of 6.82 μB per formula unit (μ₀M = 1.124 T). The moments within atomic spheres, whose radii are about 0.4 of each atom's shortest bond and so grow with it, are Eu 6.65 μB.", "This is the lowest state found from four collinear starts. On the structure relaxed from parallel spins, rougher runs with fewer k-points give the states these energies in meV per Eu, by the share of Eu–Eu pairs that are opposed: parallel, 0; 2/3 at 4.13 Å, +0.7; 1/3 at 4.13 Å, +1.7; all at 4.13 Å, +7.5. With the full k-points, and relaxed only where that promised a gain, the best other state lies within 0.1 meV per Eu of it.", "Band gap (vdW-DF3-opt2): none, so it is a metal. The density of states at the Fermi level, averaged over about 0.1 eV, is 0.34 per eV per atom. Its spin polarisation is 86%, in favour of the majority spin."]}, "run_times": {"this_calculation": ["VASP, vdW-DF3-opt2 single point, 9 runs (spin-polarised): from 22 s (7 atoms, 54 k-points, light settings) to 3.3 min (14 atoms, 432 k-points) on 16 vCPUs, summing to 10 min.", "The learned potential PET-OMat, finite-difference Hessian to precondition DFT's relaxation (7 atoms): 11 s on 4 vCPUs (AMD EPYC).", "VASP, vdW-DF3-opt2 relaxation (7 atoms, 256 k-points, spin-polarised, 3 steps): 75 s on 16 vCPUs (AMD EPYC).", "VASP, vdW-DF3-opt2 single point with band energies (7 atoms, 864 k-points, bands at 78 k-points, spin-polarised): 65 s on 16 vCPUs (AMD EPYC).", "Together these used 3.3 vCPU-hours."]}}